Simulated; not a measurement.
{"formula": "YFe2CmO6", "space_group": "Pmc2_1", "property": "magnetic ground state among collinear orders", "method": {"name": "r²SCAN+U (U = 2.5 eV on Fe)", "program": "dft", "known_error": "On oxides and halides with a U in our tests, it told rightly whether a magnet has a net moment or is an antiferromagnet in 158 of 184, missed measured ordered moments by 0.3 μB on average, and gave an order to 10 of 11 that really have none."}, "notes": ["The moments are spins alone, and a site's is that within a sphere whose radius is about 0.4 of its atom's shortest bond.", "The values with spin–orbit coupling rest on a further run, with no atom moved and the spins started along c. All the others leave it out.", "Nearly all the compounds of Cm from which the hull is built are copies of like elements' compounds, so a missing competing phase is likelier than usual.", "The fillings of the 5f orbitals in these states weren't compared, so some of the difference between them may not be a coupling of the spins.", "In our tests on oxides, the gap in r²SCAN with a U missed measured ones by 0.5 eV on average, and was about as often too wide as too narrow.", "With spin–orbit coupling a gap in r²SCAN+U is usually too narrow, so it needn't be nearer the real one than the gap without."], "caution": "Some of these results are doubtful; see the notes after them.", "values": {"magnetic_order": "antiferromagnetic", "kind_of_order_is_decided_in_this_method": true, "net_moment_μB_per_formula_unit": 0.0, "site_moments_μB": {"Fe": [3.92, -3.92], "Cm": [6.35, -6.35]}, "with_spin_orbit": {"sizes_of_spin_moments_μB": {"Fe": 3.92, "Cm": 6.17}}, "without_it_on_the_same_k_points": {"sizes_of_spin_moments_μB": {"Fe": 3.92, "Cm": 6.35}}, "list_of_orders": [{"order": "the ground state's order (spins opposed in half of the Cm–Fe pairs at 3.16 Å, half at 3.27 Å, all of the Cm–Cm pairs at 3.77 Å, all of the Fe–Fe pairs at 3.79 Å, all at 3.89 Å and all at 3.94 Å)", "energy_meV_per_magnetic_atom": -157}, {"order": "spins opposed in half of the Cm–Fe pairs at 3.16 Å, half at 3.27 Å, none of the Cm–Cm pairs at 3.77 Å, all of the Fe–Fe pairs at 3.79 Å, all at 3.89 Å and all at 3.94 Å", "energy_meV_per_magnetic_atom": -154}, {"order": "spins opposed in all of the Cm–Fe pairs at 3.16 Å, none at 3.27 Å, all of the Cm–Cm pairs at 3.77 Å, all of the Fe–Fe pairs at 3.79 Å, all at 3.89 Å and none at 3.94 Å", "energy_meV_per_magnetic_atom": -140}, {"order": "Cm opposed to Fe (spins opposed in all of the Cm–Fe pairs at 3.16 Å, all at 3.27 Å, none of the Cm–Cm pairs at 3.77 Å, none of the Fe–Fe pairs at 3.79 Å, none at 3.89 Å and none at 3.94 Å)", "energy_meV_per_magnetic_atom": -36}, {"order": "parallel spins", "energy_meV_per_magnetic_atom": 0}]}, "structure": {"cell": {"a": 7.704, "b": 5.347, "c": 5.618}, "sites": [["Y", "2a", 0, 0.233, 0], ["Fe", "4c", 0.2456, 0.2511, 0.4342], ["Cm", "2b", 0.5, 0.2665, 0.8726], ["O", "2a", 0, 0.3624, 0.3919], ["O", "2b", 0.5, 0.1553, 0.4603], ["O", "4c", 0.1898, 0.0524, 0.7338], ["O", "4c", 0.2976, 0.4457, 0.131]], "relaxed_in": "r²SCAN+U (U = 2.5 eV on Fe)", "starting_structure": "a guess, made by putting other elements into another crystal's structure, with its cell estimated from like compounds, by learned potentials and a fit to DFT's volumes"}, "ground_state": {"method": "r²SCAN+U", "program": "dft", "energy_above_hull_meV_per_atom": 3}, "notes_on_the_results": {"notes": ["By their coarse meshes of k-points, the list's energies can be several meV off.", "Spins are opposed in half of the Cm–Fe pairs at 3.15 Å and in half at 3.26 Å. The spins form (110) layers 1.2 Å apart, two up and two down. The pairs that O bridges at over 140° are Fe–O–Fe at 3.78 to 3.92 Å (143 to 150°), all opposed.", "This is the lowest state found from 26 collinear starts. The list's distances and energies, per Fe or Cm atom, are from rougher runs with fewer k-points, on the structure relaxed from parallel spins. With the two compared states relaxed and with the full k-points, this state lies 161 meV per Fe or Cm atom below parallel spins. The list leaves out further states, from −137 up."]}}